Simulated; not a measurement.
{"material": "amorphous B₄₄Si₃₉Ca₁₇ oxide", "nominal_atomic_percent": {"B": 16.86, "Ca": 6.51, "O": 61.69, "Si": 14.94}, "how_its_cells_were_made": "The learned potential PET-MAD-S 1.6 cooled 6 melts of about 100 atoms (starting temperature 3700 to 4500 K) at 100 to 120 K/ps, with its pressure corrected to DFT's, to 45% of their starting temperature, and then to 300 K in a few ps. VASP, in r²SCAN+rVV10 without spin, then relaxed each glass's atoms and volume at 0 K. Springs kept the hot anions from pairing. So fast a quench leaves more disorder than a real glass has, and the composition may really crystallise or unmix.", "caution": "Some of these results are doubtful; see the notes after them.", "cell": "Number 5 of 6. One cell's values scatter about the glass's.", "atoms_in_the_cell": {"B": 16, "Ca": 7, "O": 61, "Si": 15}, "structure": {"method": "A learned potential's quench, last relaxed in r²SCAN+rVV10 by our DFT code.", "cubic_cell_side_angstrom": 11.124, "positions_angstrom": {"B": [[4.3, 10.19, 0.52], [3.53, 8.72, 9.65], [9.13, 7.0, 4.69], [5.92, 6.81, 2.77], [8.94, 3.46, 7.4], [3.85, 3.65, 6.75], [1.04, 2.56, 3.25], [8.94, 9.56, 8.65], [3.98, 5.25, 2.49], [1.08, 7.13, 2.88], [9.46, 10.45, 1.36], [0.71, 10.88, 8.32], [6.54, 3.16, 11.0], [3.83, 9.84, 2.9], [0.27, 11.02, 10.83], [4.11, 0.57, 4.52]], "Ca": [[4.55, 6.66, 6.99], [8.04, 1.46, 9.77], [1.78, 4.89, 5.41], [9.41, 0.18, 6.68], [0.84, 8.2, 6.27], [0.15, 8.11, 10.74], [8.9, 6.87, 7.61]], "O": [[1.44, 6.8, 4.05], [6.82, 0.5, 2.81], [7.8, 7.24, 5.15], [7.74, 3.8, 10.37], [4.85, 2.25, 2.12], [8.67, 7.48, 0.86], [3.81, 9.48, 1.59], [0.98, 3.19, 4.39], [4.55, 8.14, 8.93], [3.57, 5.21, 1.18], [7.76, 9.78, 4.4], [0.95, 3.71, 0.41], [3.2, 2.11, 9.3], [9.12, 8.57, 9.73], [9.28, 6.72, 3.33], [6.99, 2.03, 0.71], [2.55, 3.08, 6.95], [9.73, 2.6, 0.21], [3.6, 8.95, 3.89], [4.12, 4.5, 9.72], [3.13, 8.52, 6.43], [6.64, 8.62, 10.49], [5.26, 6.58, 10.84], [6.63, 6.74, 8.44], [0.61, 10.37, 9.67], [4.03, 1.92, 4.6], [4.87, 3.17, 7.55], [9.05, 4.93, 1.39], [4.67, 6.33, 2.97], [5.21, 0.07, 0.65], [1.47, 5.86, 10.07], [2.24, 2.14, 2.62], [9.4, 10.89, 2.62], [9.04, 4.66, 7.08], [1.07, 1.08, 8.15], [11.06, 2.27, 2.43], [10.12, 7.07, 5.56], [5.85, 2.47, 9.87], [8.74, 9.13, 7.42], [0.35, 10.17, 7.27], [0.72, 7.47, 1.73], [9.0, 10.86, 9.01], [0.11, 7.35, 8.43], [4.23, 10.88, 5.6], [10.66, 10.27, 0.64], [5.79, 4.12, 0.55], [8.65, 1.03, 4.82], [3.79, 9.82, 10.41], [2.28, 6.23, 7.45], [3.99, 4.72, 5.99], [3.64, 4.25, 3.35], [0.7, 1.13, 0.0], [8.3, 10.08, 0.7], [10.16, 4.9, 10.15], [8.87, 2.24, 7.77], [5.6, 8.58, 5.62], [0.91, 3.54, 8.89], [6.9, 6.03, 2.25], [2.3, 8.14, 9.54], [6.25, 8.09, 3.14], [4.05, 0.03, 3.24]], "Si": [[5.95, 1.17, 1.62], [8.14, 8.68, 11.03], [9.11, 4.11, 0.0], [8.47, 6.3, 2.01], [1.94, 2.41, 8.32], [8.14, 0.1, 3.68], [6.88, 8.47, 4.6], [5.88, 7.46, 9.63], [0.12, 2.39, 0.86], [1.59, 6.82, 8.73], [4.09, 9.25, 5.44], [4.67, 5.11, 11.12], [4.54, 3.02, 9.13], [0.63, 4.49, 10.15], [3.68, 2.63, 3.15]]}}, "density": {"method": "The volume that VASP's r²SCAN+rVV10 gave after the learned potential's quench.", "known_error": "It was 4% from the measured density (root mean square) in 45 oxide glasses and dense films.", "g_per_cm3": 2.23}, "thermal_conductivity": {"method": "Calculated by the harmonic theory of Allen and Feldman, in r²SCAN+rVV10 without spin, by our plane-wave PAW DFT code. That relaxed the cell's atoms again at its volume, to 0.003 eV/Å, and found its force constants by perturbation theory, at 500 eV and Γ. They were interpolated to 4×4×4 wavevectors, with the long-ranged forces of the Born charges. A mode's diffusivity sums its couplings to the others by the heat flux, and we gave that sum's delta function a Gaussian's standard deviation of 1.6 meV, which is four spacings of the lower half of the modes. The modes have Bose–Einstein statistics, and the structure is frozen at every temperature. Anharmonicity, the long free paths of sound waves, any electrons' heat and a film's interfaces are left out.", "known_error": "It usually reads low, and it failed its check on films. For about 55 bulk oxide glasses at room temperature, it gave a median 0.8 of the measured value, and 0.65 to 1.1 for eight in ten. About a quarter of those were measured as diffusivities, which we multiplied by our own heat capacities. For 19 oxide and nitride films the median was 0.8 too, but that range was 0.5 to 1.6, and it predicted the changes between one laboratory's films no better than assuming none. In–Zn and In–Ga–Zn oxides read 0.45 to 0.75, and no oxide of Hf or Zr could be checked. Other temperatures are nearly unchecked, and the cold values can be much lower still, as Si₃N₄'s was at 100 K.", "at_300_k_w_per_m_k": 0.622, "along_x_y_and_z_at_300_k_w_per_m_k": [0.58, 0.733, 0.552], "by_temperature_w_per_m_k": {"100 K": 0.353, "150 K": 0.462, "200 K": 0.534, "250 K": 0.584, "300 K": 0.622, "400 K": 0.675, "500 K": 0.71, "600 K": 0.735}}, "dielectric_response": {"method": "Perturbation theory in r²SCAN+rVV10 by our DFT code, on a shifted 2×2×2 mesh, with the ions' part from the harmonic modes at Γ. One soft mode can dominate that part in a cell.", "known_error": "These weren't themselves checked against measurements. In 356 oxide cells both constants were a median 2% above those of a method in VASP, whose static constant erred by about 25% against measured oxides. That one was 1.6 to 1.8 times too high for five of nine films with much La or Zr, and only 0.4 to 0.6 of the four highest measured constants, those of Nb₂O₅, SrTa₂O₆, LaLuO₃ and a bismuth borate.", "electronic_dielectric_constant": 2.29, "static_dielectric_constant": 5.22, "mean_born_charges_e": {"B": 2.12, "Ca": 2.37, "O": -1.6, "Si": 3.13}}, "notes_on_the_results": {"caution": ["In this cell, as last relaxed in r²SCAN+rVV10 by our DFT code, boron has only two neighbours within 2 Å at 2 of 16 sites. The learned potential's fast quench often leaves such atoms, which a real glass needn't have. In r²SCAN+rVV10, cells with them typically have a harmonic mode at 1,800 to 2,100 cm⁻¹, which cells without them lack."]}, "run_times": ["r²SCAN+rVV10 relaxation, perturbation theory with a field and Allen–Feldman sums in our DFT code (99 atoms): 448 s on 16 vCPUs (AMD EPYC)."]}